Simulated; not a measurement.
{"formula": "Bi2Se3", "space_group": "R-3m", "property": "phonon-limited carrier mobility", "of": {"carriers": "electrons"}, "method": {"name": "Iterated Boltzmann equation with all phonons and electron–phonon matrix elements in PBEsol at the structure given, dipoles and quadrupoles included, on bands that our own script fitted to HSE06's, with spin–orbit coupling in the bands but not in the permittivities", "program": "ABINIT 10.8.3, and our DFT code for HSE06's bands", "known_error": "It leaves out defects, dopants and two-phonon scattering, and in our tests on ten mobilities it gave 0.7 to 3.2 times the measured value, and typically 1.7 times. None of those ten was across layers, where GaSe's electrons got 5 to 6.5 times their measured mobility."}, "notes": ["The conductivity mass is the harmonic mean over three axes.", "Values without an axis are means over directions.", "The phonon that bends the layers is hard to interpolate, and our own script may have corrected it, which moved that phonon by 15 to 27% in two tests.", "Spin–orbit coupling, which the permittivities lack, can bring the bands' edges up to about 1 eV closer with so heavy an element, so the electronic permittivity may be too low.", "The remaining notes are on the crystal's structure and ground state.", "Without spin–orbit coupling, the gap in r²SCAN+rVV10 of a compound of Pb, Bi or Po can be far wider than the real one, as it is in PbTe and Bi₂Te₃.", "With spin–orbit coupling a gap in r²SCAN+rVV10 is usually too narrow, so it needn't be nearer the real one than the gap without."], "caution": "Some of these results are doubtful; see the notes after them.", "structure": {"cell": {"a": 4.144, "c": 29.347}, "sites": [["Bi", "6c", 0, 0, 0.3992], ["Se", "3a", 0, 0, 0], ["Se", "6c", 0, 0, 0.2145]], "relaxed_in": "r²SCAN+rVV10", "starting_structure": "a measured one from the Crystallography Open Database"}, "values": {"drift_mobility_300K_cm2_per_V_s": 910, "drift_mobility_by_axis_300K_cm2_per_V_s": {"a": 1100, "c": 480}, "weighted_mobility_300K_cm2_per_V_s": 69, "diffusion_coefficient_300K_cm2_per_s": 24, "momentum_relaxation_time_300K_fs": 72, "acoustic_branches_share_of_resistance_to_nearest_5_percent": null, "conductivity_mass_300K_in_electron_masses": 0.14, "conductivity_mass_by_axis_300K_in_electron_masses": {"a": 0.11, "c": 0.34}, "density_of_states_mass_of_all_valleys_300K_in_electron_masses": 0.18, "effective_density_of_states_300K_1e19_per_cm3": 0.19, "modelled_seebeck_coefficient_at_1e18_per_cm3_300K_microvolt_per_K": -270, "modelled_highest_power_factor_300K_microwatt_per_cm_K2": 14, "electronic_permittivity": 18.1, "static_permittivity": 52.7, "highest_phonon_energy_meV": 22}, "measured": ["The measured electron mass is 0.124 mₑ, a cyclotron mass in the basal plane, at low temperatures, by Shubnikov–de Haas oscillations, on single crystals (Paulino and Avila, arXiv:2306.00827, 2023).", "The measured static permittivity is 113, in the basal plane, at 15 K, from far-infrared reflectivity, on a single crystal (Richter et al., Physica Status Solidi B, 1977).", "The measured electronic permittivity is 29, in the basal plane (quoted by Richter et al., Physica Status Solidi B, 1977).", "A static permittivity can change greatly with temperature where a phonon is soft."], "ground_state": {"method": "r²SCAN+rVV10", "program": "our DFT code", "energy_above_hull_meV_per_atom": 0, "magnetic_order": "none"}, "notes_on_the_results": {"notes": ["The mobility isn't shown to be converged with the carriers' mesh of wavevectors.", "The electrons lie in one valley at Γ.", "The acoustic phonons (the three lowest branches) cause about 5% of the resistance, as found by a run with them alone.", "The permittivities are PBEsol's, with its gap widened by 0.13 eV, as much as HSE06 widens it between PBEsol's edges. 1/ε∞ − 1/ε₀, together with the polar phonons' energy, sets how strongly those of long wavelength scatter. At shorter wavelengths the scattering keeps more of PBEsol's own screening.", "The Seebeck coefficient and the power factor are from a model with these carriers alone, in which the conductivity is a power of the energy, fitted to the Boltzmann equation's solution. The power factor is the highest within the doping that the model covers, at about 5 × 10¹⁸ per cm³. The model leaves out scattering by dopants, screening by their carriers, and phonon drag. In our tests on 19 samples of seven crystals, within the doping that it covers, it gave 0.3 to 1.4 times the measured Seebeck coefficients, and typically 0.8 times. It gave 1.2 to 6 times four measured power factors.", "With PBEsol's own bands (conductivity mass 0.36 mₑ) and electronic permittivity (19.1), the mobility would be about 0.25 times as high. With a third as many wavevectors for the carriers, the mobility is 32% higher, so the value isn't converged. That is for the mean. The coarser mesh gives 1,500 in the basal plane and 530 along c, so the mobility isn't converged in the basal plane. That coarser mesh, or one like it, gave the acoustic phonons' share and the values on PBEsol's own bands, which may be far off, so the share isn't among the values."]}, "run_times": {"this_property": ["ABINIT, PBEsol search for band valleys with its ground state (5 atoms, bands with spin–orbit coupling): 21 min on 32 vCPUs (AMD EPYC).", "ABINIT, PBEsol DFPT electron–phonon coupling with its ground state and iterative Boltzmann mobilities (5 atoms, 4×4×4 q-mesh, k-meshes up to 80×80×80 near the band edge, bands with spin–orbit coupling): 5.1 h on 60 vCPUs (AMD EPYC)."]}}